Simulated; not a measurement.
{"formula": "C14H8Mn2MoN12", "space_group": "P-1", "property": "magnetic ground state among collinear orders", "method": {"name": "r²SCAN+rVV10", "program": "dft", "known_error": "On insulators without a U in our tests, it told rightly whether a magnet has a net moment or is an antiferromagnet in 124 of 135, missed measured ordered moments by 0.4 μB on average, and gave an order to 9 of 22 that really have none. Its competing phases and elements may have used any of our builds. Put on one zero, their energies agreed within 0.13 meV per atom in nine of ten, but about one magnetic run in fifty ended in another state."}, "notes": ["The moments are spins alone, and a site's is that within a sphere whose radius is about 0.4 of its atom's shortest bond.", "A label such as Mn1 counts that element's sites, in the structure's order.", "Without a U, the gap in r²SCAN+rVV10 of a compound with moments on an open d shell can be several times too narrow."], "caution": "Some of these results are doubtful; see the notes after them.", "values": {"magnetic_order": "antiferromagnetic", "kind_of_order_is_decided_in_this_method": true, "net_moment_μB_per_formula_unit": 0.0, "site_moments_μB": {"Mn1": [3.92, -3.92], "Mn2": [4.08, -4.08]}, "list_of_orders": [{"order": "spins opposed in all of the Mn1–Mn1 pairs at 4.79 Å, none of the Mn1–Mn2 pairs at 6.12 Å, none of the Mn1–Mn1 pairs at 6.14 Å and all of the Mn2–Mn2 pairs at 7.18 Å", "energy_meV_per_magnetic_atom": -3.4}, {"order": "the ground state's order (spins opposed in all of the Mn1–Mn1 pairs at 4.79 Å, none of the Mn1–Mn2 pairs at 6.12 Å, all of the Mn1–Mn1 pairs at 6.14 Å and all of the Mn2–Mn2 pairs at 7.18 Å)", "energy_meV_per_magnetic_atom": -3.4}, {"order": "spins opposed in all of the Mn1–Mn1 pairs at 4.79 Å, none of the Mn1–Mn2 pairs at 6.12 Å, none of the Mn1–Mn1 pairs at 6.14 Å and none of the Mn2–Mn2 pairs at 7.18 Å", "energy_meV_per_magnetic_atom": -3.2}, {"order": "parallel spins", "energy_meV_per_magnetic_atom": 0}]}, "structure": {"cell": {"a": 9.714, "b": 9.786, "c": 10.755, "alpha": 95.07, "beta": 104.51, "gamma": 102.31}, "sites": [["Mn", "2i", 0.1151, 0.2334, 0.4726], ["Mn", "2i", 0.3467, 0.7161, 0.1972], ["Mo", "2i", 0.426, 0.7348, 0.7127], ["C", "2i", 0.0124, 0.6205, 0.1955], ["C", "2i", 0.0314, 0.6821, 0.0109], ["C", "2i", 0.0591, 0.97, 0.2492], ["C", "2i", 0.0707, 0.9338, 0.3707], ["C", "2i", 0.127, 0.3986, 0.8819], ["C", "2i", 0.1604, 0.1203, 0.7321], ["C", "2i", 0.2095, 0.772, 0.6761], ["C", "2i", 0.2742, 0.5368, 0.633], ["C", "2i", 0.3569, 0.7321, 0.5064], ["C", "2i", 0.3766, 0.1667, 0.137], ["C", "2i", 0.3995, 0.2502, 0.3738], ["C", "2i", 0.3728, 0.7272, 0.8951], ["C", "2i", 0.4691, 0.9608, 0.7235], ["C", "2i", 0.4789, 0.4373, 0.2321], ["N", "2i", 0.068, 0.1228, 0.6188], ["N", "2i", 0.0873, 0.0645, 0.8131], ["N", "2i", 0.1123, 0.3591, 0.9979], ["N", "2i", 0.0886, 0.7808, 0.6478], ["N", "2i", 0.1107, 0.6707, 0.1275], ["N", "2i", 0.1877, 0.4324, 0.5824], ["N", "2i", 0.2663, 0.1096, 0.0619], ["N", "2i", 0.298, 0.2389, 0.4144], ["N", "2i", 0.3228, 0.7247, 0.394], ["N", "2i", 0.3531, 0.7264, -0.0027], ["N", "2i", 0.4258, 0.5308, 0.2061], ["N", "2i", 0.4964, 0.9162, 0.2616], ["H", "2i", 0.0486, 0.6027, 0.2946], ["H", "2i", 0.0743, 0.7174, 0.9329], ["H", "2i", 0.1406, 0.0146, 0.2026], ["H", "2i", 0.1383, 0.0601, 0.9086], ["H", "2i", 0.1679, 0.939, 0.4478], ["H", "2i", 0.196, 0.3595, 0.0758], ["H", "2i", 0.2326, 0.4368, 0.8661], ["H", "2i", 0.2783, 0.1551, 0.7569]], "relaxed_in": "r²SCAN+rVV10", "starting_structure": "a measured one from the Crystallography Open Database"}, "ground_state": {"method": "r²SCAN+rVV10", "program": "dft", "energy_above_hull_meV_per_atom": 297}, "notes_on_the_results": {"notes": ["By their coarse meshes of k-points, the list's energies can be several meV off.", "The crystal's relaxation moved far from the starting structure.", "Spins are opposed in all of the Mn1–Mn1 pairs at 4.79 Å and in all of the Mn1–Mn2 pairs at 5.43 Å. The spins form alternating (0 1 −2) layers, 1.9 to 2.9 Å apart.", "This is the lowest state found from 34 collinear starts. The list's distances and energies, per Mn, are from rougher runs with fewer k-points, on the structure relaxed from parallel spins. With the full k-points, and relaxed only where that promised a gain, this state lies 3.4 meV per Mn below parallel spins. Relaxing this order promised next to no gain, so its structure is the one to which the parallel start relaxed. The list leaves out further states, from −3.1 up."]}}